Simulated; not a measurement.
{"formula": "KCoTaS3", "space_group": "P2_1/m", "property": "plasma frequency and Fermi velocity", "method": {"name": "r²SCAN", "program": "The DFT code and BoltzTraP2 26.3.1", "known_error": "In our tests on 28 metals, its plasma frequencies missed the measured ones by 13% in the median and were mostly too high, most of all in the magnets Fe and FeSn, at 1.7 and 2.6 times the measured."}, "notes": ["BoltzTraP2 interpolated the bands from 616 irreducible k-points. The sums over the Fermi surface are at 300 K, without spin–orbit coupling. The plasma frequency is Drude's, unscreened. All electrons are taken to have one mean free path λ, which isn't calculated. Correlations that make electrons heavier are left out.", "These are the figures of the magnetic order that is given, and can change much with that order.", "The remaining notes are on the crystal's structure and ground state.", "Without a U, r²SCAN can turn an insulating sulfide or selenide with moments into a metal, as r²SCAN did GaV₄S₈ in our tests, though most such metals had no gap in HSE06 either.", "r²SCAN can give a metal moments that are too large, or that the real one lacks, and can choose the wrong order.", "r²SCAN puts the magnetic metals Cr, Fe and Co too low in energy beside many of their compounds, so this crystal's energy above the hull may be too high."], "caution": "The crystal's structure or ground state is in some doubt; see the notes after the results.", "values": {"plasma_frequency_eV": 1.45, "rms_fermi_velocity_1e5_m_per_s": 3.18, "resistivity_times_mean_free_path_1e-16_ohm_m2": 77.7, "lowest_plasma_frequency_eV": 0.29, "highest_plasma_frequency_eV": 2.21, "resistivity_times_mean_free_path_along_best_axis_1e-16_ohm_m2": 35.7, "resistivity_times_mean_free_path_along_worst_axis_1e-16_ohm_m2": null, "spin_polarisation_of_current_percent": 4}, "structure": {"cell": {"a": 8.371, "b": 3.515, "c": 9.143, "beta": 114.48}, "sites": [["K", "2e", 0.2371, 0.25, 0.2568], ["Co", "2e", 0.085, 0.25, 0.6055], ["Ta", "2e", 0.6995, 0.25, 0.173], ["S", "2e", 0.1116, 0.25, 0.8598], ["S", "2e", 0.5327, 0.25, 0.8623], ["S", "2e", 0.7805, 0.25, 0.4565]], "relaxed_in": "r²SCAN", "starting_structure": "a calculated one from the Alexandria database"}, "ground_state": {"method": "r²SCAN", "program": "dft", "energy_above_hull_meV_per_atom": 18, "magnetic_order": "ferromagnetic", "kind_of_order_is_decided_in_this_method": false}, "notes_on_the_results": {"notes": ["The plasma frequency is 2.21 eV along b, 1.15 along [101] and 0.29 at 5° from [10−1], with a root mean square of 1.45.", "The resistivity times λ is 35.7 × 10⁻¹⁶ Ω m² along b, 99.0 along [101] and 1900 at 5° from [10−1], with a harmonic mean of 77.7. A product of over 999 isn't given as a value, since it is only rough, and the k-mesh's noise can make it far too low.", "The mean plasma frequency is 1.05 eV for the majority spin and 1.00 eV for the minority spin, which add in squares. In these sums the two spins have 0.06 and 0.10 states per eV and atom, with root-mean-square velocities of 3.80 and 2.76 × 10⁵ m/s. With one relaxation time, the current's spin polarisation is 4%, in favour of the majority spin.", "The remaining notes are on the crystal's structure and ground state.", "The magnetic order is undecided, since the lowest states are too close to rank with confidence."]}, "run_times": {"this_property": ["r²SCAN single point with band energies, 5 runs (12 atoms, 400 k-points, spin-polarised): from 34 s (bands at 616 k-points) to 58 s (bands at 320 k-points) on 16 vCPUs, summing to 3.9 min.", "BoltzTraP2, band interpolation and Boltzmann transport, 3 runs (12 atoms, 7 bands): from 2 s (84 irreducible k-points) to 4 s (616 irreducible k-points) on 4 vCPUs (AMD EPYC), summing to 8 s.", "Together these used 63 vCPU-minutes."]}}